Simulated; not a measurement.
{"formula": "Ni3P", "space_group": "Pnma", "property": "relaxed structure and formation energy", "method": {"name": "r²SCAN", "program": "dft", "known_error": "On compounds other than oxides and halides in our tests, it missed measured formation enthalpies by 0.06 eV per atom and volumes by 1.6% on average. Its competing phases and elements may have used any of our builds. Put on one zero, their energies agreed within 0.13 meV per atom in nine of ten, but about one magnetic run in fifty ended in another state."}, "notes": ["A learned potential took the relaxation's first steps, and DFT finished it. No distortion of lower symmetry was looked for, except any that an order of spins or orbitals brings, so the crystal may be unstable against one.", "The hull is built from a list of measured and predicted phases of these elements, in the same method. Most of those were relaxed by a learned potential and then loosely by DFT, which in a few left the potential's cell as it was.", "In our tests the cohesive energies of 22 transition metals missed by 0.4 eV per atom on average, and a compound carries its elements' errors in proportion.", "The states at the Fermi level are averaged over about 0.1 eV.", "A label such as Ni1 counts that element's sites, in the structure's order.", "The formation energy is relative to ferromagnetic fcc Ni and black P (measured enthalpies usually start from red P or else from white P, which lies higher)."], "structure": {"cell": {"a": 6.137, "b": 6.606, "c": 4.28}, "sites": [["Ni", "4c", 0.0284, 0.25, 0.0947], ["Ni", "8d", 0.1737, 0.0598, 0.6172], ["P", "4c", 0.3789, 0.25, 0.9282]], "relaxed_in": "r²SCAN", "before_relaxation": {"source": "a calculated one from the Alexandria database", "space_group": "Pnma", "cell": {"a": 6.181, "b": 6.681, "c": 4.33}, "sites": [["Ni", "4c", 0.0274, 0.25, 0.0949], ["Ni", "8d", 0.1743, 0.0599, 0.6155], ["P", "4c", 0.3781, 0.25, 0.9285]]}}, "values": {"formation_energy_eV_per_atom": -0.418, "energy_above_hull_meV_per_atom": 20, "cohesive_energy_eV_per_atom": 4.75, "band_gap_eV": 0.0, "states_at_fermi_level_per_eV_per_atom": 0.56, "unenhanced_sommerfeld_coefficient_mJ_per_K2_per_mol_of_atoms": 1.32, "density_g_per_cm3": 7.93, "volume_Å3_per_atom": 10.84, "magnetic_order": "none", "dimensions_of_bonding": 3, "is_polar": false, "nearest_neighbours_Å": {"Ni–P": 2.21}, "neighbours": {"Ni1": "3 P (1 at 2.24, 1 at 2.27 and 1 at 2.42 Å) and 10 Ni at 2.56 to 2.75 Å", "Ni2": "3 P (1 at 2.21 and 2 at 2.22 Å) and 9 Ni at 2.47 to 2.75 Å", "P": "9 Ni at 2.21 to 2.42 Å"}, "lowest_mixture_of_other_formulas": [{"formula": "Ni8P3", "space_group": "R-3c", "share_of_atoms": 0.917, "formation_energy_eV_per_atom": -0.46, "structure_is_from": "the Materials Project"}, {"formula": "Ni", "share_of_atoms": 0.083}], "energy_above_that_mixture_meV_per_atom": 3}, "measured": ["Measured on Ni3P (I-4): Sommerfeld coefficient 1.44 mJ/(K²·mol of atoms) (single crystal).", "Measured on Ni3P (I-4): band gap 0 eV (a metal, no gap).", "Measured on Ni3P (I-4): density 7.9 g/cm³ (pycnometry).", "Measured on Ni3P (Fe3P type, I-4): density 7.7 g/cm³ (298 K).", "Measured on Ni3P (I-4): formation enthalpy -50.2 kcal/mol (298 K).", "Measured on Ni3P (I-4): formation enthalpy -220 kJ/mol.", "Measured on Ni3P (tetragonal, I-4): formation enthalpy -220.1 kJ/mol (298 K).", "Measured on Ni3P (I-4): volume 10.98 Å³/atom (diffraction)."], "notes_on_the_results": {"notes": ["Through its 3 P, Ni1 shares edges with 2 Ni, and corners with 20 Ni (Ni–P–Ni 70 to 144°). Through its 3 P, Ni2 shares edges with 3 Ni, and corners with 18 Ni (Ni–P–Ni 67 to 144°).", "The crystal lies 20 meV per atom above another structure of this formula, a measured one (COD 9011823) in space group I-4. That structure has a formation energy of −0.438 eV per atom and 10.6 Å³ per atom, and is listed with 16 atoms in its primitive cell. On its own mesh of k-points, that structure's gap is zero in r²SCAN.", "No lower state came from starting with parallel spins."]}, "run_times": {"relaxation_and_ground_state": ["The learned potential PET-OMat, first guess at the structure, which DFT may not use (16 atoms): 10 s on 4 vCPUs (AMD EPYC).", "r²SCAN single point, 2 runs (16 atoms): 15 s (200 k-points, light settings) and 16 s (54 k-points, spin-polarised) on 4 vCPUs (AMD EPYC).", "r²SCAN single point, 3 runs (16 atoms): from 10 s (200 k-points, spin-polarised, light settings) to 15 s (480 k-points) on 16 vCPUs (AMD EPYC), summing to 36 s.", "r²SCAN relaxation (16 atoms, 210 k-points, 6 steps): 14 s on 16 vCPUs (AMD EPYC).", "r²SCAN single point with band energies (16 atoms, 240 k-points, bands at 240 k-points): 18 s on 16 vCPUs (AMD EPYC).", "Together these used 21 vCPU-minutes."]}}